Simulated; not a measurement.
{"formula": "K4UNb3O12", "space_group": "Im-3m", "property": "orbital make-up of the electronic states", "method": {"name": "r²SCAN+U (U = 1 eV on uranium), with Löwdin's projections of the states", "program": "dft", "known_error": "We haven't tested it with a U on an f shell, and without a U another choice of orbitals often changes a share by 10 to 60% of itself, and typically moves a centre by 0.1 eV, or by 0.3 for an early metal's d and 0.7 for a metal's p."}, "notes": ["The DFT code projects the states on free atoms' orbitals, made orthogonal by Löwdin's method, and our own script averages over energy, so counts and shares are approximate.", "A shell's centre is the mean energy of the middle 80% of its filled states, over all its element's atoms, and its marks are the means around their 10% and 90% points. Its count includes its share of the bonds, so a formally empty shell has one too.", "What a shell has below the lowest energy that is counted, as in the 2s bands of N, O and F, is left out, so its count can be short.", "Energies are from the valence-band top, and states are counted down to −12 eV, or −17 for K 3p. A shell may have gaps between its marks, so its centre is a mean and needn't be a level. Weight in a distant band can pull a mark far out, and the centre too.", "The U lowers the filled states of the shell that it acts on and raises the empty ones, so these figures depend on its size.", "In reality the 5f states of U are much changed by spin–orbit coupling and by correlation, which are left out, so their figures are only a rough guide.", "The shares of the highest filled and the lowest empty state are means over any states that are degenerate with them. Those within 0.3 eV can differ, since a flatter band nearby can outweigh that state.", "The rest of the states lies in shells that aren't named, such as most elements' outer s, or in no orbital, as between the atoms. Most metals' empty p shells aren't projected on, so their neighbours' counts and shares take in part of that weight.", "The d shell of U is wide enough to take in part of the neighbours' states, so its weight in the filled states can be too high.", "The remaining notes are on the crystal's structure and ground state.", "The ground state's moments on uranium are the spins alone, without the orbital moments that spin–orbit coupling brings. The real moments on uranium, and their order, may be quite different, or they may vanish.", "In our tests on UO₂, CeO₂ and CeF₃, the gap in r²SCAN+U was about 1 to 3 eV too narrow (against the measured gaps in Chen and Kaltsoyannis, J. Phys. Chem. C 126, 11426, 2022; Lukens et al., Chemical Science, 2023; and Itoh et al., Journal of Luminescence, 2009).", "With spin–orbit coupling a gap in r²SCAN+U is usually too narrow, so it needn't be nearer the real one than the gap without.", "r²SCAN+U can choose the wrong magnetic order, or give one to a crystal that really has none."], "caution": "The crystal's structure or ground state is in some doubt; see the notes after the results.", "structure": {"cell": {"a": 8.155}, "sites": [["K", "8c", 0.25, 0.25, 0.25], ["U", "2a", 0, 0, 0], ["Nb", "6b", 0, 0.5, 0.5], ["O", "12d", 0.25, 0, 0.5], ["O", "12e", 0.2604, 0, 0]], "relaxed_in": "r²SCAN+U (U = 1 eV on uranium)", "starting_structure": "a calculated one from the Alexandria database"}, "values": {"filled_shells": {"K 3p": {"electrons_per_atom": 5.9, "centre_eV": -12.24, "lower_mark_eV": -12.4, "upper_mark_eV": -12.1}, "U 6d": {"electrons_per_atom": 1.6, "centre_eV": -4.16, "lower_mark_eV": -5.7, "upper_mark_eV": -2.7}, "U 5f": {"electrons_per_atom": 2.6, "centre_eV": -1.73, "lower_mark_eV": -4.0, "upper_mark_eV": 0.0}, "Nb 4d": {"electrons_per_atom": 2.5, "centre_eV": -4.3, "lower_mark_eV": -5.7, "upper_mark_eV": -3.0}, "O 2p": {"electrons_per_atom": 4.8, "centre_eV": -2.97, "lower_mark_eV": -5.0, "upper_mark_eV": -1.4}}, "shares_within_0.3_eV_of_the_valence_band_top_percent": {"U 5f": 99}, "shares_within_0.3_eV_of_the_conduction_band_bottom_percent": {"Nb 4d": 79, "U 6d": 8, "O 2p": 7, "U 5f": 4, "the rest": 1}, "shares_of_the_highest_filled_state_percent": {"U 5f": 99, "the rest": 1}, "shares_of_the_lowest_empty_state_percent": {"Nb 4d": 84, "U 6d": 11, "O 2p": 4, "the rest": 1}}, "ground_state": {"method": "r²SCAN+U", "program": "dft", "energy_above_hull_meV_per_atom": 33, "magnetic_order": "antiferromagnetic"}, "notes_on_the_results": {"notes": ["The highest energy at which K 3p holds most of the states is −12.10 eV, and the next band begins 5.90 eV above that.", "The remaining notes are on the crystal's structure and ground state.", "The spins lie 7.1 Å or more apart and hardly couple, so they would be paramagnetic at all but the lowest temperatures.", "The electrons with a U may settle in several states, and this is the lowest that a search found in this cell.", "The ground state's band edges weren't searched for again with spin–orbit coupling, so its gap with that may be too wide."]}, "run_times": {"this_property": ["r²SCAN+U single point with density of states (40 atoms, 48 k-points, 405-point k-mesh for the density of states, spin-polarised): 2.6 min on 16 vCPUs (Intel Xeon)."]}}